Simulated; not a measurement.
{"material": "amorphous C₆₅B₁₈N₁₇ at 2.546 g/cm³", "nominal_atomic_percent": {"B": 18.0, "C": 65.0, "N": 17.0}, "how_its_cells_were_made": "Learned potentials (NEPs) cooled 6 melts of about 101 atoms (starting temperature 4300 to 5000 K) at 11 to 40 K/ps, at the stated density. Of several coolings of each, the amorphous one of lowest energy was annealed by the learned potential PET-MAD. The amorphous ones were 3 from NEP89. VASP, in r²SCAN+rVV10 without spin, then relaxed each glass's atoms at 0 K. Springs hindered gas molecules from forming while it was hot. The density is an input. So fast a quench leaves far more dangling bonds than a real film has, and the composition may really crystallise or unmix.", "cell": "Number 2 of 3. One cell's values scatter about the glass's.", "atoms_in_the_cell": {"B": 19, "C": 66, "N": 17}, "structure": {"method": "A learned potential's quench, last relaxed in r²SCAN+rVV10 by our DFT code.", "cubic_cell_side_angstrom": 9.307, "positions_angstrom": {"B": [[7.19, 8.53, 8.27], [5.44, 5.75, 2.04], [0.42, 8.56, 8.25], [4.74, 1.48, 1.83], [4.79, 3.74, 0.72], [7.56, 0.37, 2.8], [0.73, 0.32, 1.43], [7.64, 4.81, 2.79], [8.32, 2.77, 9.05], [7.05, 2.5, 1.82], [2.64, 8.23, 6.88], [5.18, 5.23, 4.67], [8.07, 8.5, 6.19], [6.68, 2.45, 3.93], [8.49, 8.34, 1.12], [4.84, 3.66, 3.12], [4.48, 2.28, 5.17], [5.93, 1.98, 8.87], [6.04, 8.1, 1.05]], "C": [[4.88, 0.89, 0.33], [5.89, 5.41, 7.55], [2.52, 1.76, 0.37], [2.43, 1.81, 6.91], [8.39, 5.43, 6.91], [6.61, 5.58, 5.16], [3.46, 0.44, 3.9], [6.03, 2.02, 7.27], [0.12, 5.47, 5.88], [8.69, 8.49, 4.69], [0.32, 2.73, 6.94], [0.95, 3.45, 1.69], [4.43, 5.4, 7.08], [1.82, 5.33, 3.01], [1.48, 5.64, 0.62], [2.57, 6.57, 0.71], [2.29, 4.42, 3.99], [1.78, 2.59, 2.44], [0.92, 5.5, 8.62], [4.84, 8.11, 2.92], [1.24, 4.85, 1.8], [3.79, 8.47, 1.89], [2.65, 4.99, 5.33], [4.83, 1.79, 6.59], [7.37, 8.5, 3.87], [1.7, 7.64, 4.04], [4.04, 5.1, 5.73], [5.92, 7.25, 2.36], [8.36, 2.64, 7.5], [3.09, 1.99, 4.53], [4.84, 8.86, 4.03], [0.37, 2.93, 0.47], [3.41, 6.74, 8.92], [3.31, 5.76, 7.9], [1.47, 2.4, 9.07], [7.53, 2.12, 5.24], [0.05, 0.46, 4.76], [2.43, 3.04, 3.6], [7.75, 5.52, 9.3], [6.34, 5.37, 8.93], [6.55, 8.58, 6.05], [1.47, 2.4, 7.69], [8.88, 1.76, 4.99], [7.26, 7.17, 3.15], [2.21, 6.75, 3.04], [2.16, 1.25, 1.75], [2.25, 8.93, 4.33], [6.11, 8.7, 4.78], [1.56, 5.3, 6.22], [9.01, 6.1, 4.64], [2.8, 7.28, 1.91], [3.43, 0.59, 2.39], [0.62, 2.42, 5.62], [4.74, 8.14, 7.5], [4.67, 8.67, 0.59], [1.92, 5.49, 7.58], [8.79, 5.47, 8.31], [0.35, 7.37, 4.41], [7.62, 5.93, 4.11], [3.8, 1.68, 8.93], [1.96, 1.73, 5.52], [1.42, 0.45, 5.01], [7.27, 2.38, 6.62], [7.97, 5.76, 1.49], [6.96, 5.49, 6.53], [3.69, 1.58, 7.41]], "N": [[7.43, 3.44, 2.86], [8.43, 8.55, 7.55], [6.03, 8.49, 7.34], [4.29, 7.79, 8.78], [1.53, 8.47, 7.43], [3.93, 8.13, 6.48], [5.34, 2.96, 4.29], [7.09, 2.5, 0.39], [5.44, 5.08, 0.73], [4.63, 2.99, 1.92], [8.22, 6.99, 1.97], [4.58, 3.02, 8.84], [7.2, 8.44, 0.35], [6.51, 1.37, 2.63], [0.45, 8.63, 0.37], [4.96, 5.08, 3.2], [8.8, 0.26, 2.13]]}}, "density": {"method": "It's an input.", "g_per_cm3": 2.55}, "pressure": {"method": "The static pressure at that density, in r²SCAN+rVV10 by our DFT code.", "known_error": "It was within 1.5 GPa of VASP's in 19 films. It depends on the quench, and isn't a prediction of a deposited film's stress.", "gpa": 0.2}, "thermal_conductivity": {"method": "Calculated by the harmonic theory of Allen and Feldman, in r²SCAN+rVV10 without spin, by our plane-wave PAW DFT code. That relaxed the cell's atoms again at its volume, to 0.003 eV/Å, and found its force constants by perturbation theory, at 500 eV and the k-point (¼, ¼, ¼). They were interpolated to 4×4×4 wavevectors. The long-ranged forces of the Born charges are left out in this cell, where the filled and empty levels at that k-point, which may be a defect's, lie within 0.5 eV, and the levels there are smeared by 0.05 eV. A mode's diffusivity sums its couplings to the others by the heat flux, and we gave that sum's delta function a Gaussian's standard deviation of 2.5 meV, which is four spacings of the lower half of the modes. The modes have Bose–Einstein statistics, and the structure is frozen at every temperature. Anharmonicity, the long free paths of sound waves, any electrons' heat and a film's interfaces are left out.", "known_error": "It failed its check, and can read far too low. For 17 films of silicon nitride, silicon and carbon at room temperature, it gave a median 0.7 of the measured value, and 0.4 to 1.0 for eight in ten. It told them apart no better than one constant does. Hydrogenated silicon came out at a third of the measured value, and a bulk diamond-like carbon at under a tenth. Three carbon films read 0.8 to 1.5 at room temperature, and 0.4 to 0.9 at 100 K.", "cautions": ["Some of these results are doubtful; see the notes after them."], "at_300_k_w_per_m_k": 1.99, "along_x_y_and_z_at_300_k_w_per_m_k": [2.38, 1.17, 2.41], "by_temperature_w_per_m_k": {"100 K": 0.478, "150 K": 0.872, "200 K": 1.28, "250 K": 1.66, "300 K": 1.99, "400 K": 2.49, "500 K": 2.83, "600 K": 3.06}, "notes_on_the_results": {"cautions": ["In this cell, halving or doubling the Gaussian changes the value at 100 K by 23%."]}}, "notes_on_the_results": {"remarks": ["3 of the 6 melts ended with crystallites or stacked layers, and are left out."]}, "run_times": ["r²SCAN+rVV10 relaxation, perturbation theory and Allen–Feldman sums in our DFT code (102 atoms): 341 s on 16 vCPUs (AMD EPYC)."]}